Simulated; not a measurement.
{"formula": "Na2W2O7", "space_group": "Cmce", "property": "relaxed structure and formation energy", "method": {"name": "r²SCAN", "program": "our DFT code", "known_error": "On oxides and halides in our tests, it missed measured formation enthalpies by 0.07 eV per atom and volumes by 1% on average. Its competing phases and elements may have used any of our builds. Put on one zero, their energies agreed within 0.13 meV per atom in nine of ten, but about one magnetic run in fifty ended in another state."}, "notes": ["A learned potential took the relaxation's first steps, and DFT finished it. No distortion of lower symmetry was looked for, except any that an order of spins or orbitals brings, so the crystal may be unstable against one.", "The values with spin–orbit coupling rest on a further run, with no atom moved. All the others leave it out. In our tests on six compounds, our DFT code and VASP differed by 0.01 eV per atom on average in the coupling's effect on the formation energy.", "The hull is built from a list of measured and predicted phases of these elements, in the same method. Most of those were relaxed by a learned potential and then loosely by DFT, which in a few left the potential's cell as it was.", "In our tests the cohesive energies of 22 transition metals missed by 0.4 eV per atom on average, and a compound carries its elements' errors in proportion.", "A label such as Na1 counts that element's sites, in the structure's order.", "The formation energy is relative to bcc Na, bcc W and O₂ molecules.", "In a wide-gap oxide of Ti, V, Nb, Ta, Mo or W, the gap in r²SCAN is typically 0 to 15% below the measured edge of absorption, by our tests.", "With spin–orbit coupling a gap in r²SCAN is usually too narrow, so it needn't be nearer the real one than the gap without."], "caution": "Some of these results are doubtful; see the notes after them.", "values": {"formation_energy_eV_per_atom": -2.338, "energy_above_hull_meV_per_atom": 0, "cohesive_energy_eV_per_atom": 5.79, "band_gap_eV": 4.35, "gap_is_direct": false, "least_direct_gap_eV": 4.37, "density_g_per_cm3": 5.53, "volume_Å3_per_atom": 14.35, "magnetic_order": "none", "formation_energy_with_spin_orbit_eV_per_atom": -2.328, "band_gap_with_spin_orbit_eV": 4.17, "least_direct_gap_with_spin_orbit_eV": 4.17, "dimensions_of_bonding": 3, "is_polar": false, "nearest_neighbours_Å": {"W–O": 1.74, "Na–O": 2.35}, "neighbours": {"Na1": "6 O (2 at 2.37, 2 at 2.40 and 2 at 2.44 Å) [NaO₆ octahedron, angles 80 to 107°]", "Na2": "6 O at 2.35 to 2.60 Å", "W1": "6 O (2 at 1.74, 2 at 1.92 and 2 at 2.26 Å) [WO₆ octahedron, uneven bonds, angles 79 to 102°]", "W2": "4 O (1 at 1.75, 1 at 1.77 and 2 at 1.80 Å) [WO₄ tetrahedron]", "O1 and O4": "1 W at 1.74 to 1.75 Å and 2 Na at 2.37 to 2.45 Å", "O2": "2 W at 1.92 Å (141° apart) and 1 Na at 2.60 Å", "O3": "1 W at 1.77 Å and 3 Na (1 at 2.35 and 2 at 2.44 Å)", "O5": "2 W at 1.80 and 2.26 Å and 1 Na at 2.43 Å"}, "shortest_distances_of_other_pairs_Å": {"Na–Na": 3.54, "W–W": 3.58, "Na–W": 3.65}, "lowest_mixture_of_other_formulas": [{"formula": "Na2W4O13", "space_group": "P-1", "share_of_atoms": 0.576, "formation_energy_eV_per_atom": -2.333, "structure_is_from": "the Materials Project"}, {"formula": "Na2WO4", "space_group": "Fd-3m", "share_of_atoms": 0.424, "formation_energy_eV_per_atom": -2.339, "structure_is_from": "the Materials Project"}], "energy_above_that_mixture_meV_per_atom": -3}, "measured": ["Measured at an unlisted temperature: a = 7.216 Å, b = 11.899 Å and c = 14.716 Å (Okada et al., Acta Crystallographica B 31, 1200, 1975; COD 2106575). The relaxed volume is 0.1% smaller. In the measured cell, the relaxed fractional coordinates put every atom within 0.06 Å of its measured place.", "Measured: formation enthalpy -574.8 kcal/mol (298 K).", "Measured: formation enthalpy -2401 kJ/mol.", "Measured: volume 14.36 Å³/atom (diffraction)."], "structure": {"cell": {"a": 7.214, "b": 11.878, "c": 14.734}, "sites": [["Na", "8d", 0.2515, 0, 0], ["Na", "8f", 0, 0.1704, 0.3447], ["W", "8e", 0.25, 0.4126, 0.25], ["W", "8f", 0, 0.2476, 0.5848], ["O", "8f", 0, 0.1229, 0.0283], ["O", "8f", 0, 0.1257, 0.7813], ["O", "8f", 0, 0.1396, 0.5021], ["O", "16g", 0.202, 0.0047, 0.3388], ["O", "16g", 0.2027, 0.2342, 0.6555]], "relaxed_in": "r²SCAN", "before_relaxation": {"source": "a measured one from the Crystallography Open Database", "space_group": "Cmce", "cell": {"a": 7.216, "b": 11.899, "c": 14.716}, "sites": [["Na", "8d", 0.2493, 0, 0], ["Na", "8f", 0, 0.1741, 0.3443], ["W", "8e", 0.25, 0.4139, 0.25], ["W", "8f", 0, 0.2469, 0.5854], ["O", "8f", 0, 0.1245, 0.0289], ["O", "8f", 0, 0.1256, 0.7816], ["O", "8f", 0, 0.141, 0.5019], ["O", "16g", 0.1991, 0.0073, 0.3361], ["O", "16g", 0.2042, 0.2323, 0.6554]]}}, "notes_on_the_results": {"notes": ["Through its 6 O, Na1 shares edges with 4 Na, and corners with 6 W. Through its 6 O, Na2 shares edges with 2 Na and 2 W, and corners with 5 W. Through its 6 O, W1 shares edges with 2 Na, and corners with 4 Na and 4 W (W–O–W 123 to 141°). Through its 4 O, W2 shares corners with 7 Na and 2 W (W–O–W 123°).", "Another structure of this formula, one built by analogy in space group P-1, lies 1 meV per atom below the crystal, which counts as a tie, and its volume is about 4% smaller.", "The relaxed crystal is itself among the listed phases, one from the Materials Project, and the Materials Project or the COD lists a sample in its space group.", "No moments survive from a start with parallel spins.", "The band gap is indirect, from a point near k = (0.66, 0, 0) to a point near k = (0.49, 0.04, 0.33). At their nearest, the two edges' k-points lie 0.21 Å⁻¹ apart. The least direct gap lies at a point near k = (0.5, 0, 0.11). Here k is in the reciprocal axes of the conventional cell.", "Its band edges weren't searched for again with spin–orbit coupling, so its gap with that may be too wide."]}, "run_times": {"relaxation_and_ground_state": ["The learned potential PET-MAD, first guess at the structure, which DFT may not use (44 atoms): 14 s on 4 vCPUs (AMD EPYC).", "Our DFT code, r²SCAN single point, 2 runs (44 atoms): 9 s (16 k-points, spin-polarised) and 15 s (64 k-points) on 16 vCPUs (AMD EPYC).", "Our DFT code, r²SCAN single point (44 atoms, 16 k-points): 56 s on 4 vCPUs (Intel Xeon).", "Our DFT code, r²SCAN relaxation (44 atoms, 16 k-points, 6 steps): 12 s on 16 vCPUs (AMD EPYC).", "Our DFT code, r²SCAN single point with band energies, 2 runs (44 atoms, 16 k-points): 20 s (bands at 48 k-points) and 27 s (bands at 56 k-points) on 16 vCPUs (AMD EPYC).", "Our DFT code, r²SCAN+SOC single point with band energies (44 atoms, 16 k-points, bands at 10 k-points): 37 s on 16 vCPUs (AMD EPYC).", "Together these used 37 vCPU-minutes."]}}